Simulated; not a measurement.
{"formula": "LuNiGe3", "space_group": "Cmmm", "property": "optical response and colour of a metal", "method": {"name": "r²SCAN", "program": "dft", "known_error": "In our tests on 21 metals, its reflectance near 633 nm missed the measured one by 4 percentage points in the median, but by 19 to 28 in copper, TiN and AuAl₂, and in an earlier test by 38 in VN."}, "notes": ["The spectrum is that of independent particles, without local fields or spin–orbit coupling. The free electrons' damping isn't calculated, but taken as 0.1 eV. The transitions between bands are smeared by 0.1 eV, and their lifetimes, which would smooth peaks and dips, are left out.", "A reflectance is a flat surface's at normal incidence, and the colour is that of its mirror reflection in daylight. They and ε are means over polarisations. The film is free-standing and has that mean ε, and the sunlight is AM1.5G. The sphere is far smaller than the wavelength, and a value for a range is a mean over photon energy.", "The lowest plasmon is taken as the first energy at which ε₁ rises through zero with an ε₂ under 2, or under 5 if that zero is sharp. The strongest peak of energy loss can lie far higher. Over 8 eV ε₁ often grazes zero, so the plasmon can be many eV wide, and another zero could have counted. Its energy hasn't been tested against measurement."], "structure": {"cell": {"a": 4.044, "b": 21.333, "c": 4.014}, "sites": [["Lu", "4i", 0, 0.1685, 0], ["Ni", "4j", 0, 0.3887, 0.5], ["Ge", "4i", 0, 0.4425, 0], ["Ge", "4j", 0, 0.0579, 0.5], ["Ge", "4j", 0, 0.2831, 0.5]], "relaxed_in": "r²SCAN", "starting_structure": "a calculated one from the Materials Project"}, "values": {"unscreened_plasma_energy_of_free_electrons_eV": 4.32, "least_unscreened_plasma_energy_over_polarisations_eV": 2.57, "polarisation_of_plasmon_and_onset": "along a", "lowest_plasmon_eV": 16.84, "interband_onset_eV": null, "reflectance_percent": {"450 nm": 52, "550 nm": 54, "633 nm": 57, "650 nm": 57}, "permittivity_at_633_nm": {"ε1": 2.2, "ε2": 22}, "interband_ε2": {"0.5 eV": 32, "0.75 eV": 28, "1 eV": 22, "1.25 eV": 26, "1.5 eV": 26, "2 eV": 22, "3 eV": 16, "5 eV": 12}, "colour_CIELAB": {"L*": 79, "a*": 0, "b*": 3, "C*": 3}, "sunlight_absorbed_by_an_opaque_piece_percent": 44, "daylight_through_a_10_nm_film_percent": 21, "width_of_hyperbolic_range_eV": 0.0, "absorption_of_a_small_sphere_in_water_um2_per_um3": {"400 to 700 nm": 13, "700 to 1350 nm": 4.1}, "mean_interband_ε2_from_800_to_2500_nm": 26}, "ground_state": {"method": "r²SCAN", "program": "dft", "energy_above_hull_meV_per_atom": 6, "magnetic_order": "none"}, "notes_on_the_results": {"notes": ["The free electrons' plasma energy is 4.32 eV (5.1 along a, 2.6 along b and 4.8 along c). The plasmon is given for light polarised along a, where the crystal conducts best. That polarisation's ε₁ first rises through zero at 1.07 eV, but with an ε₂ of 30 that is too damped to count as a plasmon. The lowest zero that is sharp, or has little loss, is the plasmon at 16.84 eV.", "For light polarised along a, the ε₂ of the transitions between bands is already over 1 at 0.3 eV, the lowest energy that is looked at, so no onset is given. A clear window, in which it stays under 1 just above the plasmon, is looked for only where the plasmon lies under 5 eV.", "At 633 nm, by axis, ε is −4.9 + 22i along a, 16 + 23i along b and −4.7 + 22i along c. Depending on the polarisation, it reflects 60% along a, 51% along b and 59% along c, a contrast of 8 points by the unrounded values.", "The absorption of a small sphere of it in water has no strong, clear peak between 0.5 and 5 eV, but rises to 47 μm² per μm³ by 5 eV. The sphere's plasmon needs ε₁ near −3.5 and a small ε₂.", "From 1.27 eV to 3.17 eV, ε₁ is negative for one polarisation and positive for another, and that is the widest of several such stretches. But to count as hyperbolic it has to be larger in size than ε₂ in both, and no such range is 0.05 eV wide. Within that stretch it comes nearest at 2.52 eV, where ε is −1.1 + 17i along a, 7.0 + 26i along b and −3.3 + 15i along c."]}, "run_times": {"this_property": ["r²SCAN single point with independent-particle optics (10 atoms, 336 k-points, 72 empty bands): 66 min on 4 vCPUs (AMD EPYC)."]}}